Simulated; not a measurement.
{"material": "amorphous Nb₀.₉Ga₀.₁O₂.₄ on 4H-SiC", "family": "amorphous insulators on GaN and silicon carbide", "design": {"channel": "4H-SiC", "host": "Nb", "guest": "Ga", "share": 0.1, "nitrogen": 0}, "what": "one cell of amorphous Nb₀.₉Ga₀.₁O₂.₄", "formula": "Ga3Nb27O72", "method": "Quenched from the melt with the learned potential PET-MAD, which also gave the vibrations, and relaxed with its cell in r²SCAN (our DFT code). The gap with vibrations is from one snapshot, so its difference from the gap at rest is noisy. A gap is at Γ. It passes over one filled level for every 20 anions, and up to as many empty ones that are spread over fewer than ten atoms. The number of empty levels that are passed over is 0 in r²SCAN, 0 in HSE06, and in dielectric-dependent PBE0 0 at rest and 1 in the snapshot. So those four gaps may not all end on the same level. With no empty level passed over in each, and the same filled ones, the gaps would be 3.54, 4.57, 5.42 and 4.72 eV. Our DFT code is version 0.2.0, and VASP is version 6.6.1, in our patched build r10. PET-MAD gives forces in two ways, as the gradient of its energy and by a quicker direct prediction, which needn't agree with it. This cell was quenched with the gradient, and the glasses in the method's own check against measurements with the direct forces. The optical permittivity is from r²SCAN in VASP.", "check_against_measurements": {"summary": "Barriers for holes were compared with 18 photoemission values from three groups, mostly of simple oxides on GaN. A change of insulator within one group's values was 0.63 eV off, against 1.03 eV for predicting no change, but among the metal oxides alone it was hardly better than predicting no change. Barriers for electrons failed the same check (1.6 eV off, no better than no change), and oxynitrides, the interface's own dipole and the other properties are unchecked.", "properties": {"barrier for holes": {"bar": "missed, with an error in a change of 0.63 eV, where 0.5 was allowed and predicting no change gives 1.03", "least_change_taken_as_resolved": "0.65 eV"}}, "failed": {"barrier for electrons": "an error in a change of 1.63 eV, against a bar of 0.50 and 1.60 for predicting no change"}}, "known_limit": "Against 12 measured cases on GaN and SiC, ten of this method's conduction edges were within about 0.8 eV, as often high as low. MgO's was about 3 eV too low, and that of an oxide of Al and Ti 1.5 eV too high. So a change in the barrier for electrons between insulators was no better than predicting none.", "caveats": ["By our own rule, a cell is partly crystallised if its cations' strongest Bragg peak is over half a perfect crystal's. Glassy ones have 0.15 to 0.4 of it, and some lie between.", "The hybrid's gaps of these glasses can miss those of real films by about 2 eV either way. Silica's is 9.9 eV against a measured 8.9 (Afanas'ev and Stesmans, 2000), and MgO's barriers on GaN are 2.3 eV for holes and 0.1 for electrons, against a measured 1.2 and 2.8 (Supardan and colleagues, 2019)."], "quench_ps": 14.1, "partly_crystallised": false, "density_g_cm3": 3.74, "optical_permittivity_zz": 3.865, "gap_ev": {"r2scan": 3.536, "hse06": 4.572, "dielectric_dependent_pbe0": 5.416, "dielectric_dependent_pbe0_with_vibrations": 4.915}, "cations": {"Ga": {"anions_around": 4.333, "median_bond_angstrom": 1.859}, "Nb": {"anions_around": 5.259, "median_bond_angstrom": 1.937}}, "largest_force_left_ev_angstrom": 0.053, "structure_from_learned_potential": {"lattice_angstrom": [[12.052, 0.0, 0.0], [0.0, 12.052, 0.0], [0.0, 0.0, 12.052]], "sites_fractional": [["O", 0.7782, 0.5808, 0.466], ["O", 0.3477, 0.2603, 0.8068], ["O", 0.1445, 0.3082, 0.4768], ["O", 0.8551, 0.5202, 0.8987], ["Nb", 0.3275, 0.2729, 0.9596], ["O", 0.9719, 0.2834, 0.889], ["O", 0.9147, 0.4323, 0.5439], ["O", 0.1589, 0.09, 0.4153], ["O", 0.4381, 0.0585, 0.784], ["Nb", 0.3954, 0.9105, 0.8577], ["Ga", 0.6714, 0.5395, 0.5691], ["Nb", 0.4334, 0.7442, 0.2645], ["O", 0.3915, 0.2073, 0.5103], ["O", 0.3021, 0.7376, 0.181], ["Nb", 0.2174, 0.6885, 0.0458], ["O", 0.549, 0.1047, 0.6117], ["O", 0.6006, 0.7609, 0.2588], ["Nb", 0.3724, 0.8154, 0.5573], ["O", 0.6473, 0.6902, 0.6062], ["O", 0.6916, 0.3765, 0.5387], ["O", 0.3292, 0.4252, 0.5012], ["O", 0.9396, 0.2684, 0.093], ["O", 0.242, 0.991, 0.8718], ["O", 0.4748, 0.5985, 0.2021], ["Nb", 0.6359, 0.8106, 0.6905], ["O", 0.9826, 0.1948, 0.5713], ["Nb", 0.6423, 0.9082, 0.256], ["Nb", 0.1855, 0.4378, 0.5678], ["O", 0.4914, 0.3161, 0.6561], ["O", 0.1233, 0.7192, 0.7109], ["O", 0.3888, 0.406, 0.0108], ["O", 0.5606, 0.4057, 0.1427], ["O", 0.3694, 0.1136, 0.2855], ["O", 0.5291, 0.5165, 0.5195], ["Nb", 0.3165, 0.0984, 0.4245], ["Nb", 0.9126, 0.3352, 0.2432], ["O", 0.9844, 0.8781, 0.459], ["Ga", 0.0463, 0.1949, 0.0057], ["Nb", 0.243, 0.6547, 0.77], ["Nb", 0.4767, 0.3754, 0.5132], ["O", 0.891, 0.2763, 0.3981], ["O", 0.1561, 0.8223, 0.0197], ["Nb", 0.0026, 0.2489, 0.7252], ["O", 0.3207, 0.7722, 0.8622], ["O", 0.5295, 0.8443, 0.8025], ["Nb", 0.6586, 0.0343, 0.5397], ["Nb", 0.0683, 0.8027, 0.5722], ["Nb", 0.9287, 0.5739, 0.4607], ["Nb", 0.7169, 0.5802, 0.8547], ["O", 0.8011, 0.9017, 0.2663], ["O", 0.8714, 0.6929, 0.1193], ["O", 0.0442, 0.0513, 0.0248], ["O", 0.1062, 0.6147, 0.1299], ["O", 0.2765, 0.0037, 0.1316], ["O", 0.1802, 0.2668, 0.997], ["O", 0.2635, 0.1224, 0.6457], ["O", 0.5371, 0.3203, 0.3736], ["O", 0.0748, 0.123, 0.7763], ["O", 0.8465, 0.2828, 0.7053], ["O", 0.7574, 0.293, 0.2344], ["O", 0.9597, 0.6778, 0.3341], ["O", 0.7228, 0.7265, 0.8115], ["Nb", 0.95, 0.9282, 0.3162], ["Nb", 0.4127, 0.173, 0.6835], ["O", 0.9416, 0.475, 0.315], ["Nb", 0.8234, 0.3034, 0.5492], ["O", 0.6869, 0.512, 0.7257], ["O", 0.0533, 0.269, 0.2737], ["O", 0.7285, 0.9275, 0.6362], ["O", 0.7571, 0.1461, 0.5228], ["O", 0.2033, 0.793, 0.5095], ["O", 0.7369, 0.3334, 0.9726], ["O", 0.9524, 0.0745, 0.3439], ["O", 0.4504, 0.9046, 0.2456], ["O", 0.3979, 0.1591, 0.0277], ["O", 0.3046, 0.907, 0.6821], ["O", 0.371, 0.6235, 0.0154], ["O", 0.5201, 0.8663, 0.5844], ["O", 0.4013, 0.7362, 0.4135], ["O", 0.0704, 0.9274, 0.6678], ["Nb", 0.1886, 0.0117, 0.732], ["Nb", 0.047, 0.2021, 0.4188], ["O", 0.8939, 0.4628, 0.1218], ["O", 0.6049, 0.9777, 0.1308], ["O", 0.3627, 0.6992, 0.6554], ["O", 0.2472, 0.5155, 0.6966], ["Nb", 0.425, 0.0344, 0.1404], ["O", 0.9584, 0.686, 0.5668], ["Nb", 0.6005, 0.2921, 0.2337], ["Nb", 0.8706, 0.3793, 0.9796], ["O", 0.6001, 0.5655, 0.9625], ["Ga", 0.1363, 0.9573, 0.0916], ["O", 0.06, 0.903, 0.216], ["O", 0.1014, 0.357, 0.6881], ["O", 0.4339, 0.9382, 0.0011], ["O", 0.1063, 0.5391, 0.4953], ["Nb", 0.4809, 0.5296, 0.0617], ["O", 0.622, 0.9913, 0.3933], ["O", 0.3572, 0.9624, 0.4687], ["O", 0.5408, 0.1654, 0.1834], ["Nb", 0.9585, 0.6066, 0.1913], ["O", 0.186, 0.6071, 0.9099]]}, "structure_after_r2scan": {"lattice_angstrom": [[12.089, -0.246, 0.247], [-0.246, 12.096, -0.029], [0.247, -0.029, 11.759]], "sites_fractional": [["O", 0.786, 0.5863, 0.4736], ["O", 0.3294, 0.2594, 0.811], ["O", 0.1476, 0.2943, 0.4623], ["O", 0.8584, 0.5204, 0.8943], ["Nb", 0.3104, 0.2793, 0.9678], ["O", 0.9714, 0.2787, 0.8878], ["O", 0.9161, 0.4292, 0.5408], ["O", 0.1448, 0.0779, 0.4235], ["O", 0.4303, 0.0688, 0.7906], ["Nb", 0.3928, 0.9204, 0.8605], ["Ga", 0.6696, 0.5463, 0.5714], ["Nb", 0.4425, 0.7497, 0.2514], ["O", 0.3805, 0.2215, 0.5147], ["O", 0.3175, 0.7587, 0.1624], ["Nb", 0.234, 0.6997, 0.032], ["O", 0.5339, 0.1118, 0.604], ["O", 0.5975, 0.7666, 0.2155], ["Nb", 0.3819, 0.8288, 0.558], ["O", 0.6348, 0.696, 0.6109], ["O", 0.69, 0.3788, 0.5446], ["O", 0.3358, 0.4289, 0.4794], ["O", 0.9179, 0.2561, 0.0914], ["O", 0.2357, 0.991, 0.8863], ["O", 0.4586, 0.594, 0.2116], ["Nb", 0.6427, 0.8146, 0.7008], ["O", 0.9753, 0.1897, 0.5698], ["Nb", 0.6553, 0.9145, 0.2467], ["Nb", 0.1891, 0.4316, 0.5445], ["O", 0.4843, 0.3268, 0.659], ["O", 0.1295, 0.7155, 0.7257], ["O", 0.3765, 0.4145, 0.0109], ["O", 0.5452, 0.3946, 0.1427], ["O", 0.3504, 0.1267, 0.2934], ["O", 0.5353, 0.5188, 0.509], ["Nb", 0.2989, 0.1047, 0.4401], ["Nb", 0.9076, 0.3306, 0.2408], ["O", 0.9941, 0.8656, 0.4729], ["Ga", 0.0322, 0.1902, 0.0087], ["Nb", 0.2517, 0.649, 0.763], ["Nb", 0.4781, 0.3773, 0.5076], ["O", 0.8845, 0.2687, 0.3974], ["O", 0.1472, 0.8168, 0.018], ["Nb", 0.0032, 0.2452, 0.7207], ["O", 0.3161, 0.7772, 0.8759], ["O", 0.5273, 0.8542, 0.8044], ["Nb", 0.6456, 0.0327, 0.5389], ["Nb", 0.0777, 0.7935, 0.583], ["Nb", 0.9351, 0.5683, 0.4599], ["Nb", 0.726, 0.5869, 0.8592], ["O", 0.7942, 0.8692, 0.3076], ["O", 0.8931, 0.6814, 0.1095], ["O", 0.0349, 0.0467, 0.0219], ["O", 0.127, 0.6143, 0.1249], ["O", 0.2549, 0.9967, 0.1447], ["O", 0.1637, 0.2719, 0.011], ["O", 0.2626, 0.1129, 0.6408], ["O", 0.5402, 0.3083, 0.3724], ["O", 0.0779, 0.1242, 0.7758], ["O", 0.8485, 0.289, 0.7126], ["O", 0.7494, 0.3021, 0.2339], ["O", 0.9702, 0.6755, 0.3324], ["O", 0.7297, 0.7352, 0.8128], ["Nb", 0.9434, 0.9086, 0.332], ["Nb", 0.4071, 0.1812, 0.6843], ["O", 0.943, 0.4721, 0.3113], ["Nb", 0.8154, 0.3022, 0.5559], ["O", 0.6875, 0.5208, 0.7295], ["O", 0.0442, 0.2568, 0.2629], ["O", 0.7274, 0.9332, 0.6344], ["O", 0.7482, 0.1484, 0.538], ["O", 0.2126, 0.7886, 0.5147], ["O", 0.7332, 0.3346, 0.978], ["O", 0.9425, 0.0584, 0.3542], ["O", 0.4705, 0.9245, 0.23], ["O", 0.3753, 0.1707, 0.0426], ["O", 0.3078, 0.9101, 0.6916], ["O", 0.3927, 0.6307, 0.0085], ["O", 0.5279, 0.884, 0.5806], ["O", 0.4149, 0.7576, 0.4065], ["O", 0.072, 0.9166, 0.6855], ["Nb", 0.1847, 0.009, 0.7441], ["Nb", 0.036, 0.1899, 0.4108], ["O", 0.9123, 0.4554, 0.1137], ["O", 0.6983, 0.9811, 0.1249], ["O", 0.3758, 0.7092, 0.6569], ["O", 0.2445, 0.5195, 0.6744], ["Nb", 0.3992, 0.0426, 0.151], ["O", 0.9772, 0.668, 0.5772], ["Nb", 0.5952, 0.2817, 0.2243], ["Nb", 0.8696, 0.3778, 0.9727], ["O", 0.6121, 0.563, 0.9722], ["Ga", 0.12, 0.9507, 0.0864], ["O", 0.0408, 0.8919, 0.2133], ["O", 0.1038, 0.3524, 0.6762], ["O", 0.4323, 0.9579, 0.0045], ["O", 0.1135, 0.5277, 0.4693], ["Nb", 0.4792, 0.5285, 0.0652], ["O", 0.6277, 0.0086, 0.385], ["O", 0.3531, 0.9722, 0.4727], ["O", 0.5419, 0.1468, 0.1765], ["Nb", 0.9771, 0.6017, 0.1858], ["O", 0.2083, 0.5928, 0.9075]]}, "run_times": ["r²SCAN and HSE06 on the channel's crystal in our DFT code (8 atoms): 8 s on 16 vCPUs (Intel Xeon).", "melt and quench of the insulator on the channel with PET-MAD, 10 runs (275 atoms): 618 to 1,947 s each on 16 vCPUs (AMD EPYC, Intel Xeon).", "r²SCAN relaxation of the stack in our DFT code, 10 runs (371 atoms): 246 to 676 s each on 16 vCPUs (AMD EPYC, Intel Xeon).", "melt, quench and vibrations of the glass with PET-MAD, on its energy's gradient, 6 runs (102 atoms): 3,285 to 3,329 s each on 4 vCPUs (AMD EPYC).", "r²SCAN relaxation of the glass in our DFT code, 6 runs (102 atoms): 168 to 467 s each on 16 vCPUs (AMD EPYC, Intel Xeon).", "levels of the glass in our DFT code, once with HSE06 and twice with dielectric-dependent PBE0, 6 runs (102 atoms): 267 to 766 s each on 16 vCPUs (AMD EPYC, Intel Xeon)."]}